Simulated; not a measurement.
{"formula": "Na2Ba6Nb2O9(PO4)2", "space_group": "P-3m1", "property": "band gap", "method": {"name": "HSE06, without phonons or spin–orbit coupling, but for the values that name the coupling", "program": "dft"}, "structure": {"cell": {"a": 5.821, "c": 14.571}, "sites": [["Na", "2c", 0, 0, 0.2537], ["Ba", "1a", 0, 0, 0], ["Ba", "1b", 0, 0, 0.5], ["Ba", "2d", "1/3", "2/3", 0.157], ["Ba", "2d", "1/3", "2/3", 0.681], ["Nb", "2d", "1/3", "2/3", 0.9122], ["P", "2d", "1/3", "2/3", 0.3951], ["O", "2d", "1/3", "2/3", 0.4999], ["O", "3e", 0.5, 0, 0], ["O", "6i", 0.1767, 0.8233, 0.8395], ["O", "6i", 0.1891, 0.8109, 0.3568]], "relaxed_in": "r²SCAN", "starting_structure": "a measured one from the Crystallography Open Database"}, "values": {"band_gap_eV": 4.68, "gap_type": "direct", "valence_top_at": "Γ", "conduction_bottom_at": "Γ", "least_direct_gap_eV": 4.68, "band_gap_with_spin_orbit_eV": 4.67}, "ground_state": {"method": "r²SCAN", "program": "dft", "energy_above_hull_meV_per_atom": 0, "band_gap_eV": 3.68, "magnetic_order": "none"}, "notes_on_the_results": {"notes": ["The valence bands are as high at A, to within 0.01 eV.", "The gap with spin–orbit coupling is HSE06's, less the 0.01 eV that the coupling takes from the gap in r²SCAN on this structure."], "on_the_method": {"known_error": "In our tests on 35 oxides of early transition metals to which it gave over 4 eV, HSE06's gap was always wider than the measured one, mostly an edge of absorption, by 1.0 eV on average."}}, "run_times": {"this_property": ["HSE06 single point with band energies (29 atoms, 36 k-points, bands at 3 k-points): 57 s on 16 vCPUs (AMD EPYC).", "r²SCAN+SOC single point with band energies (29 atoms, 36 k-points, with a search for the band edges over many further k-points): 33 s on 16 vCPUs (AMD EPYC).", "Together these used 24 vCPU-minutes.", "Of these, the runs added for a study of the band edges with spin–orbit coupling (methods run: r²SCAN+SOC) used 8.8 vCPU-minutes.", "A calculation may also rest on runs that weren't added for it."]}}